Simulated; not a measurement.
{"property": "core-level binding energies and their shifts (XPS)", "surface": "bare β-Si₃N₄(0001)", "species": "PH3 (phosphine), after a reaction on the surface. It is split into PH2 (bonded to the surface's Si) and H (bonded to the surface's N). Within the adsorbate 1 P–H bond opened.", "structure_from": "r²SCAN+rVV10 in our DFT code relaxed it, after a search with a learned potential. That search was for the whole adsorbate and met this product on the way, so other products may lie lower, and the barrier to it wasn't calculated. In that functional it lies at -2.17 eV from the clean slab and the free adsorbate.", "series": ["Core levels of the products of the adsorption of the hydrides of Si, P, S and Cl on bare β-Si₃N₄(0001), changing the element", "Core levels of the products of the adsorption of the hydrides of group 15 on bare β-Si₃N₄(0001), changing the element", "Core levels of the products of the adsorption of PH3 on β-Si₃N₄(0001), changing how the surface is ended"], "slab": "The slab was cut from the bulk crystal, with five atomic planes. Its lowest layers are held at the bulk's places, and their cut bonds are capped with H. Its top was annealed with the learned potential PET-MAD-S 1.6, and r²SCAN+rVV10 then chose among several forms. Here its cell has 45 Si, 60 N, 21 H and P in all, on 1.50 nm², which makes 0.67 of the added species per nm². This is the cleaved face, whose threefold Si and twofold N atoms have states in the gap. The crystal's own narrow channels run straight through the slab, to its held back. The clean face is metastable, as a rearranged form of a slab of 123 atoms lies about 1.5 eV lower in r²SCAN+rVV10.", "definition": "A binding energy is the energy that takes one electron out of that atom's core shell, with the other electrons relaxed and the nuclei held, as in the main line of an X-ray photoelectron spectrum (XPS). It counts from the clean face's vacuum level, with the substrate's own lines held where they are on the clean face, as spectra are aligned in practice. A measured spectrum counts from the sample's Fermi level, and so lies several eV lower, so it's the distances between the lines here, the substrate's included, that compare with one. A shift is this line less the other, so that a positive one is a higher binding energy. Its initial-state part is the change in the depth of the shell's Kohn–Sham level without a hole, and its final-state part is the rest, which is negative where the hole is better screened. Satellites, multiplets and vibrations are left out.", "method": "Plane-wave PAW DFT in VASP 6.6.1, in r²SCAN, HSE06 and PBEsol, all on that one structure, with a cutoff of 450 eV, real-space projectors, Gaussian smearing of 0.05 eV, the Γ point, and the Coulomb kernel cut off across the vacuum. The PAW files are Si_GW, N_GW, H and P_GW. Each energy is the difference of two self-consistent total energies, with and without the hole (ΔSCF). The hole is spherical and has no spin, and the rest of the core is frozen. The runs have no spin. The electron leaves the slab. Our own classical correction turns the thin slab, with a hole in every cell, into a thick solid with one hole. It treats the hole as a charge in a layered dielectric (after Komsa and Pasquarello, Phys. Rev. Lett. 110, 095505, 2013), whose permittivity is the slab's own answer to a field in r²SCAN. With a hole the bands' fillings are held, with few or no empty bands, so VASP's warnings of too few bands and of their order are expected. The energy is minimised until a step gains under 3 meV, or for at most 16 steps (twice, if those still gain over 30), in PBEsol from the ground state's orbitals, and then in each other functional from the last one's. That aims at the state which grows out of the ground state, though where the hole pulls an empty level down, electrons can drift into it. Charges are Bader's, from critic2, and count the hole's own. They're only a rough guide to a shift, since a hole makes its atom's basin swell, and the border between two atoms of one element moves easily. So a species' gain of Bader electrons overstates what the hole draws from the slab, most of all where its atom is bonded to the surface. A bond here is a distance within about 0.4 Å of the sum of two covalent radii.", "scale": "The calculation gives only differences, so each functional is made to match one measured line of each element, which no shift depends on: P 2p3/2 at 137.04 eV in PH3 gas (our estimate from the 136.87 eV of Perry et al., 1974, on a later calibration); Si 2p3/2 at 107.1 eV in SiH4 gas (our estimate from the 107.3 eV that Ozaki et al., 2016 give for Si 2p, which we take for the doublet's centre); N 1s at 405.52 eV in NH3 gas (as given by Jana and Herbert, 2023).", "known_errors": "Our lab check was on OH, water and small molecules on oxides, half of them on TiO₂. r²SCAN missed 14 measured shifts between two lines of one element in one sample by 0.30 eV on average, or 11% of their mean size (HSE06 by 0.31 eV and PBEsol by 0.29 eV), and by 1.1 at most, and had the right sign in 14 of the 14 of 0.2 eV or more. It missed 4 distances between lines of unlike elements by 0.34 eV on average, or 0.16% (HSE06 by 0.26 eV and PBEsol by 0.53 eV), and by 0.5 at most. That met our own marks. It had no case like this one, with such a species on this sort of substrate, so these values' errors may be larger. On the molecules by which we chose the PAW files, r²SCAN's shifts differed on average from those of all-electron PySCF, whose whole core relaxes, by 0.25 eV for P (7%; 6 molecules; 0.10 eV in the final-state part alone), 0.18 eV for Si (7%; 6 molecules; 0.11 eV in the final-state part alone) and 0.04 eV for N (1%; 8 molecules; 0.02 eV in the final-state part alone). In tests on a few insulators and semiconductors, a line moved by 0.03 eV on average and 0.16 at most with the holes twice as far apart, at the same coverage (21 holes, in PBEsol); by 0.03 eV on average and 0.10 at most with a thicker slab (9 holes, in PBEsol); by 0.01 eV on average and 0.08 at most with a finer k-mesh (15 holes, in PBEsol); by 0.03 eV on average and 0.13 at most with a cutoff of 600 eV and exact projectors (9 holes, in r²SCAN). Between our thin slabs of one compound, the distance of the substrate's own lines from each other varies by up to about 0.4 eV (0.7 in SrTiO₃). No shift of a surface species from a free molecule was checked against measurements, and such a one also has the error of the face's vacuum level. The lines are for this coverage, and include the field of the species in the other cells. In three PBEsol tests outside metals, a quarter of the coverage moved a line by 0.14 to 0.37 eV, or 14 to 27% of the species' change to the vacuum level. A line also depends on its structure: bonds 0.02 Å shorter moved one molecule's Hf 4f by 0.22 eV.", "substrate": {"about": "Its own lines are of a hole on one atom near the clean slab's middle, which is only 3 Å under its outermost atoms, moved by their initial-state shifts to the mean of that element's atoms there.", "binding_energy_eV": {"Si 2p3/2": {"r²SCAN": 106.81, "HSE06": 106.81, "PBEsol": 106.73}, "N 1s": {"r²SCAN": 402.64, "HSE06": 402.66, "PBEsol": 402.81}}, "standard_deviation_of_those_atoms'_levels_in_r²SCAN_eV": {"Si": 0.15, "N": 0.25}, "electronic_permittivity_in_the_slab's_middle_in_r²SCAN": 4.3, "change_of_the_vacuum_level_from_the_clean_face's_in_r²SCAN_eV": -0.11}, "lines": [{"line": "P 2p3/2", "atom": "P1", "which_is": "P in PH2, bonded to 2 H, and to Si of the surface", "atoms_like_it_with_itself": 1, "bond_lengths_ang": {"H": [1.42, 1.42], "surface Si": [2.27]}, "height_over_the_clean_face's_outermost_heavy_atom_ang": 1.7, "binding_energy_eV": {"r²SCAN": 134.94, "HSE06": 134.95, "PBEsol": 135.01}, "shifts": [{"from": "free PH3's P bonded to 3 H", "eV": {"r²SCAN": -2.1, "HSE06": -2.09, "PBEsol": -2.03}, "initial-state_part_in_r²SCAN_eV": -0.11, "final-state_part_in_r²SCAN_eV": -1.99}], "in_r²SCAN": {"bader_charge_without_and_with_the_hole_e": [0.38, -0.18], "species'_gain_of_bader_electrons_with_the_hole": 0.35, "correction_for_the_hole's_images_already_included_eV": 2.11}}, {"line": "Si 2p3/2", "atom": "Si2", "which_is": "surface Si bonded to 3 N, and to P of the species", "atoms_like_it_with_itself": 1, "bond_lengths_ang": {"N": [1.64, 1.81, 1.84], "species P": [2.27]}, "height_over_the_clean_face's_outermost_heavy_atom_ang": -0.1, "binding_energy_eV": {"r²SCAN": 106.02, "HSE06": 106.04, "PBEsol": 106.02}, "shifts": [{"from": "the substrate's own line", "eV": {"r²SCAN": -0.79, "HSE06": -0.77, "PBEsol": -0.71}, "initial-state_part_in_r²SCAN_eV": -0.64, "final-state_part_in_r²SCAN_eV": -0.15}], "in_r²SCAN": {"bader_charge_without_and_with_the_hole_e": [2.82, 2.19], "correction_for_the_hole's_images_already_included_eV": 1.92}}, {"line": "N 1s", "atom": "N3", "which_is": "surface N bonded to H and 2 Si", "atoms_like_it_with_itself": 1, "bond_lengths_ang": {"H": [1.02], "Si": [1.65, 1.77]}, "height_over_the_clean_face's_outermost_heavy_atom_ang": -0.3, "binding_energy_eV": {"r²SCAN": 404.06, "HSE06": 404.13, "PBEsol": 404.12}, "shifts": [{"from": "the substrate's own line", "eV": {"r²SCAN": 1.43, "HSE06": 1.47, "PBEsol": 1.3}, "initial-state_part_in_r²SCAN_eV": 1.23, "final-state_part_in_r²SCAN_eV": 0.2}], "in_r²SCAN": {"bader_charge_without_and_with_the_hole_e": [-1.97, -1.6], "correction_for_the_hole's_images_already_included_eV": 1.85}}], "agreement_of_the_functionals": {"shifts_whose_sign_they_agree_on": 3, "shifts_whose_sign_they_disagree_on": 0, "their_mean_span": "0.11 eV, or 7% of the shifts' mean size"}, "clean_face's_top_atoms'_binding_energies_in_r²SCAN_eV": ["N bonded to 3 Si, 0.0 Å deep: 404.16", "Si bonded to 3 N, 0.5 Å deep: 107.24", "N bonded to 2 Si, 0.2 Å deep: 401.74", "Si bonded to 4 N, 1.6 Å deep: 106.64", "N bonded to 3 Si, 1.7 Å deep: 402.12", "N bonded to 3 Si, 1.7 Å deep: 402.98"], "structure": {"about": "In Å, with z along the outward normal. The atoms with lines are numbered, and the rest of the species and the slab's nearest atoms follow.", "cell_ang": [[13.158, 0.0, 0.0], [-6.579, 11.395, 0.0], [0.0, 0.0, 20.0]], "atoms": ["P1 0.00 0.00 0.00", "Si2 -0.83 1.02 -1.86", "N3 -0.03 -2.24 -2.02", "H -1.30 -0.25 0.51", "H 0.15 1.22 0.70", "H 0.56 -2.08 -1.21", "N -2.45 1.19 -1.95", "Si -0.87 -3.65 -2.21", "Si 0.48 -1.28 -3.42", "N -0.22 0.27 -3.38", "N -0.01 2.66 -1.75", "N -1.97 -3.59 -3.45", "N 0.03 -5.01 -1.69", "N 2.18 -1.15 -3.34", "N -0.03 -2.14 -4.86", "Si -3.34 1.27 -3.33", "Si 1.63 2.63 -2.19", "Si -0.72 1.06 -4.85", "N 2.12 -3.92 -3.41", "Si -0.81 4.09 -2.20", "Si 1.72 -5.02 -2.19", "N 2.47 1.28 -1.94", "Si -1.03 -3.54 -4.92", "N -2.44 1.22 -4.87", "N 0.00 2.65 -4.86", "Si 3.22 -2.55 -3.33", "N -1.96 3.98 -3.45"]}, "run_times": ["the ground state of a slab in VASP, in PBEsol and then r²SCAN and then HSE06, with its answer to a field (127 atoms): 748 s on 16 vCPUs (AMD EPYC).", "a core hole of a slab in VASP, in PBEsol and then r²SCAN and then HSE06, 3 runs (127 atoms): 584 to 712 s each on 16 vCPUs (AMD EPYC, Intel Xeon)."]}